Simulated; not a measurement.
{"formula": "In3AlP4", "space_group": "P-43m", "property": "shifts of the vibrations at Γ with pressure", "method": {"name": "harmonic modes at Γ, from force constants by perturbation theory in r²SCAN, in cells with 2% less and more volume, with the shape and atoms relaxed", "program": "The DFT code, with our own scripts for the modes and their slopes", "known_error": "In our tests on 14 insulators without moments, half of 62 measured slopes, all under 10 cm⁻¹ per GPa, were met within 0.4, and nine in ten within 1.1."}, "notes": ["A Grüneisen parameter is −d ln ν/d ln V, and a slope is that times the frequency over the bulk modulus, both at zero pressure and 0 K.", "In our tests, two codes' Grüneisen parameters differed by up to 0.15 for lines above 170 cm⁻¹, and mostly by up to 0.4 for those from 90 to 150, and none under 90 was compared. For a line near 90 cm⁻¹ that pressure softens fast, they were −5.9 and −4.4.", "Polar modes are taken at their transverse frequencies.", "The remaining notes are on the crystal's structure and ground state.", "The gap in r²SCAN is typically 20 to 30% too narrow, by our tests."], "structure": {"cell": {"a": 5.793}, "sites": [["In", "3c", 0, 0.5, 0.5], ["Al", "1a", 0, 0, 0], ["P", "4e", 0.2386, 0.2386, 0.2386]], "relaxed_in": "r²SCAN", "starting_structure": "a calculated one from the Alexandria database"}, "values": {"highest_mode_slope_cm-1_per_GPa": 8.6, "highest_mode_gruneisen_parameter": 1.62, "least_gruneisen_parameter_of_modes_from_50_cm-1": -1.4, "modes": [{"frequency_cm-1": 70, "symmetry": "T1", "allowed_in": "neither Raman nor infrared", "gruneisen_parameter": -1.4, "slope_cm-1_per_GPa": -1.3, "kinetic_energy_and_motion": "In 86%"}, {"frequency_cm-1": 97, "symmetry": "T2", "allowed_in": "Raman and infrared", "gruneisen_parameter": -0.9, "slope_cm-1_per_GPa": -1.2, "kinetic_energy_and_motion": "In 66%, P 19%"}, {"frequency_cm-1": 231, "symmetry": "T2", "allowed_in": "Raman and infrared", "gruneisen_parameter": 0.93, "slope_cm-1_per_GPa": 2.9, "kinetic_energy_and_motion": "In 49%, P 28%, Al 23%"}, {"frequency_cm-1": 308, "symmetry": "T2", "allowed_in": "Raman and infrared", "gruneisen_parameter": 1.24, "slope_cm-1_per_GPa": 5.2, "kinetic_energy_and_motion": "P 84%, In 15%; stretches In–P"}, {"frequency_cm-1": 322, "symmetry": "T1", "allowed_in": "neither Raman nor infrared", "gruneisen_parameter": 1.39, "slope_cm-1_per_GPa": 6.1, "kinetic_energy_and_motion": "P 86%; stretches In–P"}, {"frequency_cm-1": 331, "symmetry": "E", "allowed_in": "Raman", "gruneisen_parameter": 1.17, "slope_cm-1_per_GPa": 5.2, "kinetic_energy_and_motion": "P 100%; stretches In–P"}, {"frequency_cm-1": 337, "symmetry": "A1", "allowed_in": "Raman", "gruneisen_parameter": 1.29, "slope_cm-1_per_GPa": 5.9, "kinetic_energy_and_motion": "P 100%"}, {"frequency_cm-1": 394, "symmetry": "T2", "allowed_in": "Raman and infrared", "gruneisen_parameter": 1.62, "slope_cm-1_per_GPa": 8.6, "kinetic_energy_and_motion": "Al 56%, P 44%; stretches Al–P"}], "bulk_modulus_GPa": 74}, "ground_state": {"method": "r²SCAN", "program": "dft", "energy_above_hull_meV_per_atom": 9, "magnetic_order": "none"}, "notes_on_the_results": {"notes": ["A separate calculation of its harmonic spectrum, by frozen waves, found no imaginary mode at its own wavevectors."]}, "run_times": {"this_property": ["r²SCAN relaxation in a fixed cell, 3 runs (8 atoms, 256 k-points): from 11 s (1 step) to 13 s (2 steps) on 4 vCPUs (AMD EPYC), summing to 37 s.", "r²SCAN DFPT Γ-point phonons with their ground state, 3 runs (8 atoms, 5×5×5 k-mesh): 14 to 16 s each on 16 vCPUs (AMD EPYC), summing to 46 s.", "Together these used 15 vCPU-minutes."]}}